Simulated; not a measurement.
{"molecule": "Mo(CO)4(NMe3)", "what": "How tetracarbonyl(trimethylamine)molybdenum ionises, takes up an electron and breaks into ions, in the gas", "formula": "C7H9MoNO4", "ligands": {"CO": "carbonyl", "NMe3": "trimethylamine"}, "about": "Each species is calculated as one molecule in vacuum, in its lowest form found. Molecules are chosen to fill series, and some have never been made.", "series": ["The ions of M(CO)4(NMe3), in the gas", "The ions of Mo(CO)4L (L neutral), in the gas", "Ions by the loss of CO from M(CO)4(NMe3), in the gas", "Ions by the loss of CO from Mo(CO)4L (L neutral), in the gas", "Ions by the loss of NMe3 from M(CO)4(NMe3), in the gas", "Ions by the loss of L from Mo(CO)4L (L neutral), in the gas"], "method": {"program": "PySCF 2.15.1, with density fitting. Our own code converges most of its orbitals, by direct minimisation, moves the atoms, and does some of its sums in a faster order.", "structures": "Relaxed in ωB97X-D3(BJ) and def2-TZVP (def2-SVP on C and H past 12 atoms), with core potentials beyond Kr, and with diffuse s and p functions for an anion. Differences of its forces gave the harmonic vibrations. Hirshfeld's charges and spins rest on spherical, spin-restricted Hartree–Fock atoms in their ground configurations, with fractional fillings.", "search": "A neutral's shapes, conformers and spins were searched with the learned potential OrbMol-v2, and then with DFT. Each ion was relaxed in its likely spins, first in def2-SVP, from the neutral's structure, from forms that the potential proposed and, with up to 8 atoms, from stretched and bent ones. It's the lowest form that any start reached, even if its bonds changed. Other isomers weren't searched for, and may lie lower.", "energies": "Differences of single points on those structures, with all electrons and scalar relativity (X2C), in x2c-TZVPPall with diffuse s, p and d functions (on H, x2c-TZVPall with a diffuse s). Each electronic state is the lowest found in ωB97X-D3(BJ), and the other methods start from it. Open shells are unrestricted, and so is a singlet where that was found to lower it. The main method is ωB97M-V, whose VV10 term is added after convergence, and B2GP-PLYP is a double hybrid. Each species has the spin that is lowest in ωB97M-V, unless all three other functionals put another lower. PBE0, and r²SCAN more so, tend to spread a hole or an extra electron too widely, which makes such ions too stable. An anion counts only if it holds its electron, in ωB97M-V and at its own structure, since the energy of one that doesn't depends on the basis.", "shared_terms": "Every method's value includes the same spin–orbit shift, from two-component X2C with Boettger's screening, in a split-valence basis, with 30% exact and 70% non-collinear Slater exchange, whose spin part is scaled where a transition metal's spin would otherwise change. In tests that scaling itself lowered a state by up to 0.14 eV (2% of an ionisation energy), and which states had it isn't recorded. The shift can also miss much of a degenerate level's lowering, which matters most in small radicals of heavy metals. Adiabatic values and thresholds are for 0 K, with the same unscaled zero-point energies. Vertical ones have none. An affinity is positive where the anion lies below the neutral.", "neutrals_whose_search_was_refined_in_PBE0-D3(BJ)_in_dft": ["Mo(CO)4(NMe3)", "CO", "Mo(CO)4", "NMe3"]}, "checks_against_measurements": ["On 24 measured vertical ionisation energies of transition metals' compounds (d⁰ and d¹⁰ halides and oxides, metallocenes and two carbonyls), ωB97M-V is off by a mean of 0.22 eV (2.3%), which passes the limit of 5% that was set beforehand, as do its trends. It had no case like this one, so this counts as unchecked.", "On 23 measured adiabatic ionisation energies of transition metals' compounds (small oxides, carbonyls, Cp compounds and three monofluorides), ωB97M-V is off by a mean of 0.22 eV (2.9%), which passes the limit of 5% that was set beforehand, as do its trends. It had no case like this one, so this counts as unchecked.", "On 36 measured adiabatic electron affinities of transition metals' compounds (mostly oxides and carbonyls, with only two halides), ωB97M-V is off by a mean of 0.20 eV (9.8%), which passes the limit of 12% that was set beforehand, as do its trends. It had no case like this one, so this counts as unchecked.", "On 14 measured vertical detachment energies (two thirds of them of metal halides' closed-shell anions), ωB97M-V is off by a mean of 0.13 eV (2.7%), but that is too few to judge. It gave no value for 1 more. Its mean signed error is -2.0%, and its largest is 0.22 eV. Its differences between related molecules are 17% off, and 5 of the 5 that are clearly not zero have the right sign. The other methods' mean errors are PBE0-D3(BJ) 11.1% on 14, r²SCAN-D4 15.0% on 14, B2GP-PLYP-D3(BJ) 5.4% on 14, CCSD(T) 1.2% on 14.", "On 16 measured thresholds of dissociative ionisation (of halomethanes, three hydrides and three carbonyls), ωB97M-V is off by a mean of 0.25 eV (2.1%), which passes the limit of 3% that was set beforehand, as do its trends. It had no case like this one, so this counts as unchecked.", "Vertical affinities and the other thresholds have no check of their own."], "check_of_the_search": "120 of these molecules, of up to 25 atoms, were drawn at random and calculated again from other starts, with twice the search. Of 63 main-group ones, 59 kept their ionisation energies and adiabatic affinity within 0.05 eV (about 0.5% of an ionisation energy), and in 1 a value changed by over 0.2 eV or only one search found the ion. Of 57 with a transition metal, 54 kept their ionisation energies and adiabatic affinity within 0.05 eV (about 0.5% of an ionisation energy), and in none a value changed by over 0.2 eV or only one search found the ion.", "check_in_a_second_code": "Psi4 1.11 repeated ωB97M-V's single points for 56 small molecules drawn at random, from its own first guess and with no search for the electronic state. Of 99 adiabatic ionisation energies and affinities, 88 agree within 0.02 eV (about 0.2% of an ionisation energy, or 1% of an affinity), and 9 differ by over 0.1 eV. In 8 of those Psi4's total energies are the higher, as they would be if it stopped in a higher state. The median difference is 0.3 meV. ", "doubts": ["Some of these results are doubtful; see the notes after them."], "ionisation": {"vertical_ionisation_energy": {"eV": {"ωB97M-V": 7.24, "PBE0-D3(BJ)": 7.47, "r²SCAN-D4": 7.56, "B2GP-PLYP-D3(BJ)": 7.63}, "agreement": "They agree on its sign, and span 0.39 eV (5% of ωB97M-V's).", "of_which_eV": {"spin–orbit": -0.01}}, "adiabatic_ionisation_energy": {"the_ion_is": "rearranged", "eV": {"ωB97M-V": 6.83, "PBE0-D3(BJ)": 7.16, "r²SCAN-D4": 7.32, "B2GP-PLYP-D3(BJ)": 7.34}, "agreement": "They agree on its sign, and span 0.51 eV (7% of ωB97M-V's).", "of_which_eV": {"zero-point": -0.01, "spin–orbit": 0.0}}, "the_ion's_relaxation_from_the_neutral's_structure_in_ωB97M-V_eV": -0.4, "the_orbital_that_is_emptied_in_ωB97M-V": {"percent_on": {"Mo 4d": 64, "O 2p": 19, "C 2p": 13}, "rms_radius_Å": 1.8, "without_that_electron_it_is_a": "doublet"}, "notes": ["Mo(CO)4(NMe3)⁺ has 1 new Mo–H contact at a bonding distance (2.12 Å).", "A spectrum is unlikely to show the adiabatic value, since that form is so unlike the neutral, and a barrier may lie between them.", "In the search's def2-SVP, the lowest form with the neutral's bonds is a doublet 0.1 eV higher, which may not be a minimum."]}, "attachment": {"vertical_electron_affinity": {"eV": {"ωB97M-V": 0.69, "PBE0-D3(BJ)": 0.85, "r²SCAN-D4": 0.91, "B2GP-PLYP-D3(BJ)": 0.82}, "agreement": "They agree on its sign, and span 0.22 eV (32% of ωB97M-V's).", "of_which_eV": {"spin–orbit": 0.0}}, "adiabatic_electron_affinity": {"eV": {"ωB97M-V": 0.97, "PBE0-D3(BJ)": 1.14, "r²SCAN-D4": 1.28, "B2GP-PLYP-D3(BJ)": 1.08}, "agreement": "They agree on its sign, and span 0.31 eV (32% of ωB97M-V's).", "of_which_eV": {"zero-point": 0.04, "spin–orbit": 0.0}}, "anion's_vertical_detachment_energy": {"eV": {"ωB97M-V": 1.32, "PBE0-D3(BJ)": 1.46, "r²SCAN-D4": 1.51, "B2GP-PLYP-D3(BJ)": 1.39}, "agreement": "They agree on its sign, and span 0.19 eV (14% of ωB97M-V's).", "of_which_eV": {"spin–orbit": 0.0}}, "the_ion's_relaxation_from_the_neutral's_structure_in_ωB97M-V_eV": -0.23, "the_extra_electron's_orbital_in_the_relaxed_anion_in_ωB97M-V": {"percent_on": {"C 2p": 41, "Mo 4d": 24, "O 2p": 16, "Mo 5s": 5, "C 2s": 5, "beyond the free atoms' filled and partly filled shells": 9}, "rms_radius_Å": 2.2, "without_that_electron_it_is_a": "singlet"}}, "breaking": {"a_threshold_is": "The least energy that an electron has to bring, for two parts at rest in their lowest forms. An ion can appear later than that, since no barrier or rate of breaking is calculated, and attachment happens only at the molecule's resonances, which aren't calculated either. A negative threshold means that the step gives out energy. To break a bond into neutrals or an ion pair, an electron usually has to excite the molecule first, which can take several eV more than the energy given. Only the breaks that are listed were calculated, and another, such as one within a ligand or the loss of H2 or HX, may need less.", "breaks": [{"parts": [{"species": "Mo(CO)3(NMe3)", "name": "tricarbonyl(trimethylamine)molybdenum", "spins": {"Mo(CO)3(NMe3)": "singlet", "Mo(CO)3(NMe3)⁺": "doublet", "Mo(CO)3(NMe3)⁻": "doublet"}, "in_ωB97M-V_eV": {"adiabatic ionisation energy": 6.61, "adiabatic electron affinity": 0.52}}, {"species": "CO", "name": "carbon monoxide", "spins": {"CO": "singlet", "CO⁺": "doublet"}, "in_ωB97M-V_eV": {"adiabatic ionisation energy": 14.21}, "notes": ["No form of CO⁻ was found that holds its electron and lies less than 1 eV above CO, in ωB97X-D3(BJ) and without zero-point energy."]}], "thresholds": [{"bond dissociation energy at 0 K": "Mo(CO)4(NMe3) → Mo(CO)3(NMe3) + CO", "eV": {"ωB97M-V": 1.43, "PBE0-D3(BJ)": 1.63, "r²SCAN-D4": 1.69, "B2GP-PLYP-D3(BJ)": 1.59}, "agreement": "They agree on its sign, and span 0.26 eV (18% of ωB97M-V's).", "of_which_eV": {"zero-point": -0.1, "spin–orbit": 0.0}}, {"dissociative ionisation": "e⁻ + Mo(CO)4(NMe3) → Mo(CO)3(NMe3)⁺ + CO + 2 e⁻", "eV": {"ωB97M-V": 8.05, "PBE0-D3(BJ)": 8.56, "r²SCAN-D4": 8.74, "B2GP-PLYP-D3(BJ)": 8.71}, "agreement": "They agree on its sign, and span 0.69 eV (9% of ωB97M-V's).", "of_which_eV": {"zero-point": -0.12, "spin–orbit": 0.0}, "dissociation_energy_of_Mo(CO)4(NMe3)⁺_into_these_in_ωB97M-V_eV": 1.22}, {"dissociative ionisation": "e⁻ + Mo(CO)4(NMe3) → Mo(CO)3(NMe3) + CO⁺ + 2 e⁻", "eV": {"ωB97M-V": 15.65, "PBE0-D3(BJ)": 15.61, "r²SCAN-D4": 15.52, "B2GP-PLYP-D3(BJ)": 15.62}, "agreement": "They agree on its sign, and span 0.13 eV (1% of ωB97M-V's).", "of_which_eV": {"zero-point": -0.09, "spin–orbit": 0.0}, "dissociation_energy_of_Mo(CO)4(NMe3)⁺_into_these_in_ωB97M-V_eV": 8.82}, {"dissociative attachment": "e⁻ + Mo(CO)4(NMe3) → Mo(CO)3(NMe3)⁻ + CO", "eV": {"ωB97M-V": 0.92, "PBE0-D3(BJ)": 0.93, "r²SCAN-D4": 0.88, "B2GP-PLYP-D3(BJ)": 0.87}, "agreement": "They agree on its sign, and span 0.06 eV (7% of ωB97M-V's).", "of_which_eV": {"zero-point": -0.12, "spin–orbit": 0.0}, "dissociation_energy_of_Mo(CO)4(NMe3)⁻_into_these_in_ωB97M-V_eV": 1.88}, {"ion pair": "e⁻ + Mo(CO)4(NMe3) → Mo(CO)3(NMe3)⁻ + CO⁺ + e⁻", "eV": {"ωB97M-V": 15.13, "PBE0-D3(BJ)": 14.9, "r²SCAN-D4": 14.71, "B2GP-PLYP-D3(BJ)": 14.89}, "agreement": "They agree on its sign, and span 0.42 eV (3% of ωB97M-V's).", "of_which_eV": {"zero-point": -0.12, "spin–orbit": 0.0}}]}, {"parts": [{"species": "Mo(CO)4", "name": "tetracarbonylmolybdenum", "spins": {"Mo(CO)4": "singlet"}, "notes": ["Its ions weren't calculated here."]}, {"species": "NMe3", "name": "trimethylamine", "spins": {"NMe3": "singlet", "NMe3⁺": "doublet"}, "in_ωB97M-V_eV": {"adiabatic ionisation energy": 7.72}, "notes": ["No form of NMe3⁻ was found that holds its electron and lies less than 1 eV above NMe3, in ωB97X-D3(BJ) and without zero-point energy."]}], "thresholds": [{"bond dissociation energy at 0 K": "Mo(CO)4(NMe3) → Mo(CO)4 + NMe3", "eV": {"ωB97M-V": 1.38, "PBE0-D3(BJ)": 1.41, "r²SCAN-D4": 1.43, "B2GP-PLYP-D3(BJ)": 1.63}, "agreement": "They agree on its sign, and span 0.25 eV (18% of ωB97M-V's).", "of_which_eV": {"zero-point": -0.08, "spin–orbit": 0.0}}, {"dissociative ionisation": "e⁻ + Mo(CO)4(NMe3) → Mo(CO)4 + NMe3⁺ + 2 e⁻", "eV": {"ωB97M-V": 9.11, "PBE0-D3(BJ)": 8.97, "r²SCAN-D4": 8.9, "B2GP-PLYP-D3(BJ)": 9.34}, "agreement": "They agree on its sign, and span 0.44 eV (5% of ωB97M-V's).", "of_which_eV": {"zero-point": -0.12, "spin–orbit": 0.0}, "dissociation_energy_of_Mo(CO)4(NMe3)⁺_into_these_in_ωB97M-V_eV": 2.28}]}], "notes": ["Some or all of the channels that give an ion of Mo(CO)4 are missing here, and they may need much less than those given."]}, "structures": [{"species": "Mo(CO)4(NMe3)", "spin": "singlet", "in_ωB97X-D3(BJ)": {"parts": [{"part": "Mo", "count": 1, "Hirshfeld_charge_e": 0.26}, {"part": "CO", "count": 2, "distances_Å": {"Mo–C": 2.039}, "Hirshfeld_charge_e": -0.09}, {"part": "CO", "count": 1, "distances_Å": {"Mo–C": 1.921}, "Hirshfeld_charge_e": -0.18}, {"part": "CO", "count": 1, "distances_Å": {"Mo–C": 1.967}, "Hirshfeld_charge_e": -0.16}, {"part": "NMe3", "count": 1, "distances_Å": {"Mo–N": 2.313}, "Hirshfeld_charge_e": 0.26}], "angles_degrees": {"C–Mo–C": [86, 87, 88, 170], "C–Mo–N": [94, 105, 167]}, "zero_point_energy_eV": 4.281, "atoms_Å": "Mo 0.000 0.000 0.000; C -0.103 1.242 -1.614; O -0.095 1.847 -2.588; C 1.826 -0.330 -0.496; O 2.934 -0.513 -0.779; C -0.536 -1.436 -1.233; O -0.851 -2.279 -1.956; C 0.229 -1.469 1.395; O 0.422 -2.366 2.084; C 0.819 1.368 2.775; N 0.108 1.727 1.536; C 0.690 2.964 0.990; C -1.326 1.911 1.807; H 0.792 2.202 3.501; H 1.864 1.130 2.535; H 0.355 0.483 3.229; H 1.732 2.775 0.698; H 0.131 3.279 0.100; H 0.662 3.777 1.740; H -1.509 2.707 2.551; H -1.843 2.184 0.874; H -1.749 0.972 2.196"}}, {"species": "Mo(CO)4(NMe3)⁺", "spin": "doublet", "⟨S²⟩_in_ωB97M-V": 0.75, "spins_relaxed": ["doublet", "quartet"], "starts_relaxed": {"by the learned potential": 48, "by DFT": 6}, "in_ωB97X-D3(BJ)": {"parts": [{"part": "Mo", "count": 1, "Hirshfeld_charge_e": 0.37, "Hirshfeld_spin": 0.68}, {"part": "CO", "count": 2, "distances_Å": {"Mo–C": 2.067}, "Hirshfeld_charge_e": 0.02, "Hirshfeld_spin": 0.0}, {"part": "CO", "count": 1, "distances_Å": {"Mo–C": 2.03}, "Hirshfeld_charge_e": 0.06, "Hirshfeld_spin": 0.15}, {"part": "CO", "count": 1, "distances_Å": {"Mo–C": 2.063}, "Hirshfeld_charge_e": 0.06, "Hirshfeld_spin": 0.12}, {"part": "NMe3", "count": 1, "distances_Å": {"Mo–N": 2.219}, "Hirshfeld_charge_e": 0.46, "Hirshfeld_spin": 0.04}], "angles_degrees": {"C–Mo–C": [88, 89, 176], "C–Mo–N": [92, 116, 154]}, "zero_point_energy_eV": 4.267, "atoms_Å": "Mo 0.000 0.000 0.000; C 0.036 1.366 -1.551; O 0.073 2.055 -2.452; C 1.774 -0.730 -0.664; O 2.766 -1.135 -1.035; C -0.983 -1.309 -1.256; O -1.547 -2.016 -1.940; C -0.014 -1.461 1.459; O -0.011 -2.311 2.210; C 0.779 1.322 2.819; N 0.112 1.607 1.525; C 0.514 2.960 1.064; C -1.353 1.464 1.600; H 0.541 2.107 3.555; H 1.865 1.299 2.658; H 0.455 0.352 3.211; H 1.581 2.948 0.804; H -0.067 3.249 0.181; H 0.344 3.701 1.862; H -1.875 2.432 1.589; H -1.769 0.945 0.677; H -1.663 0.885 2.476"}}, {"species": "Mo(CO)4(NMe3)⁻", "spin": "doublet", "⟨S²⟩_in_ωB97M-V": 0.77, "spins_relaxed": ["doublet", "quartet"], "starts_relaxed": {"by the learned potential": 27, "by DFT": 4}, "in_ωB97X-D3(BJ)": {"parts": [{"part": "Mo", "count": 1, "Hirshfeld_charge_e": 0.14, "Hirshfeld_spin": 0.35}, {"part": "CO", "count": 2, "distances_Å": {"Mo–C": 2.02}, "Hirshfeld_charge_e": -0.3, "Hirshfeld_spin": 0.28}, {"part": "CO", "count": 1, "distances_Å": {"Mo–C": 1.92}, "Hirshfeld_charge_e": -0.32, "Hirshfeld_spin": -0.03}, {"part": "CO", "count": 1, "distances_Å": {"Mo–C": 1.944}, "Hirshfeld_charge_e": -0.29, "Hirshfeld_spin": 0.04}, {"part": "NMe3", "count": 1, "distances_Å": {"Mo–N": 2.395}, "Hirshfeld_charge_e": 0.08, "Hirshfeld_spin": 0.08}], "angles_degrees": {"C–Mo–C": [88, 97, 165], "C–Mo–N": [91, 95, 176]}, "zero_point_energy_eV": 4.237, "atoms_Å": "Mo 0.000 0.000 0.000; C -0.422 1.299 -1.489; O -0.643 2.015 -2.389; C 1.900 -0.072 -0.266; O 3.059 -0.136 -0.449; C -0.183 -1.448 -1.285; O -0.265 -2.317 -2.062; C -0.105 -1.375 1.476; O -0.139 -2.213 2.293; C 0.845 1.371 2.770; N 0.073 1.786 1.594; C 0.715 2.960 0.991; C -1.299 2.119 1.991; H 0.921 2.198 3.508; H 1.851 1.066 2.453; H 0.361 0.508 3.245; H 1.721 2.686 0.648; H 0.136 3.294 0.121; H 0.786 3.793 1.723; H -1.317 2.946 2.734; H -1.872 2.414 1.101; H -1.776 1.228 2.423"}}], "notes_on_the_results": {"doubts": ["ωB97M-V lies 0.52 eV outside the other functionals' range for e⁻ + Mo(CO)4(NMe3) → Mo(CO)3(NMe3)⁺ + CO + 2 e⁻ (and over 0.3 eV for the adiabatic ionisation energy), so the main value is unsure. In smaller compounds of transition metals where it did so, CCSD(T) usually lay towards the others."]}, "run_times": ["ωB97X-D3(BJ) relaxations of a neutral species, with its vibrations, and its single points in four functionals and with spin–orbit coupling, and its ions at that structure, its Hartree–Fock orbitals and its dipole in small fields, in PySCF, 2 runs (20 to 22 atoms): 1,509 to 2,325 s each on 16 vCPUs (AMD EPYC).", "search over the ions' shapes, conformers and spins, with the learned potential OrbMol-v2, 3 runs (13 to 22 atoms): 41 to 202 s each on 4 vCPUs (AMD EPYC).", "ωB97X-D3(BJ) relaxations of a cation, with its vibrations, and its single points in four functionals and with spin–orbit coupling, in PySCF, 2 runs (20 to 22 atoms): 1,676 to 3,745 s each on 16 vCPUs (AMD EPYC).", "ωB97X-D3(BJ) relaxations of an anion, with its vibrations, and its single points in four functionals and with spin–orbit coupling, in PySCF, 2 runs (20 to 22 atoms): 2,116 to 3,866 s each on 16 vCPUs (AMD EPYC, Intel Xeon).", "search over shapes, conformers and spins, with the learned potential OrbMol-v2 (20 atoms): 50 s on 4 vCPUs (Intel Xeon).", "ωB97X-D3(BJ) relaxations of a neutral species, with its vibrations, and its single points in four functionals and with spin–orbit coupling, and its ions at that structure, its Hartree–Fock orbitals and its dipole in small fields, in PySCF, 2 runs (2 to 13 atoms): 21 to 304 s each on 4 vCPUs (AMD EPYC).", "ωB97X-D3(BJ) relaxations of a cation, with its vibrations, and its single points in four functionals and with spin–orbit coupling, in PySCF, 2 runs (2 to 13 atoms): 26 to 242 s each on 4 vCPUs (AMD EPYC).", "ωB97X-D3(BJ) relaxations of an anion, in PySCF, 2 runs (2 to 13 atoms): 14 to 129 s each on 4 vCPUs (AMD EPYC).", "ωB97X-D3(BJ) relaxations of a neutral species, with its vibrations, and its single points in four functionals and with spin–orbit coupling, in PySCF (9 atoms): 640 s on 8 vCPUs (AMD EPYC)."]}